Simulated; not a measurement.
{"formula": "WFe4Al", "space_group": "F-43m", "property": "magnetic moments under pressure", "method": {"name": "r²SCAN, from cells of slightly less and more volume with the shape and atoms relaxed, at 0 K", "program": "dft", "known_error": "In our tests of r²SCAN on three strongly magnetic metals, the net moment's fall with pressure was within 12% of the measured one in two of them, but three times too small in YFe₂, and in 29 crystals whose d ln m/d ln V was 1 or more, another meta-GGA found no magnetic order in half, and typically differed by a factor of two in the rest."}, "notes": ["The values leave out spin–orbit coupling.", "The remaining notes are on the crystal's structure and ground state.", "r²SCAN puts the magnetic metals Cr, Fe and Co too low in energy beside many of their compounds, so one that has been made can seem unstable, most of all where that element is among its competing phases.", "r²SCAN can give a metal moments that are too large, or that the real one lacks, and can choose the wrong order."], "values": {"log_moment_slope_with_log_volume": 1.49, "hydrostatic_bulk_modulus_GPa": 172}, "structure": {"cell": {"a": 6.718}, "sites": [["W", "4a", 0, 0, 0], ["Fe", "16e", 0.6249, 0.6249, 0.6249], ["Al", "4c", 0.25, 0.25, 0.25]], "relaxed_in": "r²SCAN", "starting_structure": "a calculated one from the Alexandria database"}, "ground_state": {"method": "r²SCAN", "program": "dft", "energy_above_hull_meV_per_atom": 171, "magnetic_order": "ferrimagnetic"}, "notes_on_the_results": {"notes": ["With 2% less and more volume (steps of 0.02 in ln V), and the shape and atoms relaxed, in the same magnetic order, the pressure changes by +3.47 and −3.39 GPa, which is a bulk modulus of 172 GPa.", "The integral of the spin density's size, which is 1.87 μB per atom, changes by −3.23% when squeezed and by +2.72% when stretched, so d ln m/d ln V is 1.49. The net moment changes by −0.243 and +0.166 μB per formula unit."]}, "run_times": {"this_property": ["r²SCAN relaxation in a fixed cell, 3 runs (6 atoms, 11×11×11 k-mesh, spin-polarised, 3 steps): 8 to 12 s each on 16 vCPUs, summing to 30 s."]}}